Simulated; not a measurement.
{"material": "amorphous As₃₈Se₃₇Te₂₅", "nominal_atomic_percent": {"As": 38.0, "Se": 37.0, "Te": 25.0}, "how_its_cells_were_made": "A learned potential (a NEP) cooled 6 melts of about 100 atoms (starting temperature 1200 K) at 0.7 K/ps, under 0.3 GPa, and another, PET-MAD, annealed them. VASP, in r²SCAN+rVV10 without spin, then relaxed each glass's atoms and volume at 0 K. The melts were cooled under a load, which was chosen to bring six trial glasses near their measured densities. So fast a quench leaves more disorder than a real glass has, and the composition may really crystallise or unmix.", "cells": 6, "density": {"method": "The volume that VASP's r²SCAN+rVV10 gave after the learned potential's quench.", "known_error": "It was about 4% under the measured density in 32 chalcogenide glasses and films.", "g_per_cm3": 4.85}, "thermal_conductivity": {"method": "Calculated by the harmonic theory of Allen and Feldman, in r²SCAN+rVV10 without spin, by our plane-wave PAW DFT code. That relaxed each cell's atoms again at its volume, to 0.003 eV/Å, and found its force constants by perturbation theory, at 300 eV and Γ. They were interpolated to 4×4×4 wavevectors, with the long-ranged forces of the Born charges. Those forces are left out in cells 2 and 5, where the filled and empty levels at that k-point, which may be a defect's, lie within 0.5 eV, and the levels there are smeared by 0.05 eV. A mode's diffusivity sums its couplings to the others by the heat flux, and we gave that sum's delta function a Gaussian's standard deviation of 0.34 to 0.35 meV, which is four spacings of the lower half of the modes. The modes have Bose–Einstein statistics, and the structure is frozen at every temperature. Anharmonicity, the long free paths of sound waves, any electrons' heat and a film's interfaces are left out.", "known_error": "It usually reads low, and it failed its check on changes. For about 35 chalcogenide glasses and films at room temperature, it gave a median of about 0.75 of the measured value, and 0.6 to 1.15 for eight in ten. Most bulk selenides read about 0.7, as did Ge₂Sb₂Te₅, the best-measured film, while one laboratory's films and two Te-rich glasses mostly read high. It followed the changes among bulk Ge–Ga–Se glasses, but among like tellurides it did worse than assuming none. Other temperatures are unchecked, and many such glasses soften or crystallise below 600 K.", "numerical_tests": "In tests on about ten chalcogenide cells, another k-point moved the value at 300 K by up to 4%, and the recommended 500 eV by about 1% at most. Leaving out the Born charges' forces lowered it by 2 to 6%. VASP's force constants, with our own sum, gave 7% more in one cell. Twice the atoms moved GeSe₂'s by −1 ± 3%.", "cautions": ["Some of these results are doubtful; see the notes after them."], "at_300_k_w_per_m_k": 0.139, "its_standard_error_over_the_cells": 0.003, "by_cell_at_300_k_w_per_m_k": {"1": 0.147, "2": 0.148, "3": 0.136, "4": 0.134, "5": 0.144, "6": 0.127}, "thermal_diffusivity_at_300_k_mm2_per_s": 0.108, "by_temperature_w_per_m_k": {"100 K": 0.129, "150 K": 0.135, "200 K": 0.137, "250 K": 0.139, "300 K": 0.139, "400 K": 0.14, "500 K": 0.14, "600 K": 0.141}, "notes_on_the_results": {"cautions": ["In cells 2 and 5, some interpolated modes away from Γ are imaginary, and are left out."]}}, "minimum_thermal_conductivity": {"method": "Cahill and Pohl's formula, for comparison, with the speeds of sound from Voigt's averages of VASP's r²SCAN+rVV10 elastic constants. For those a learned potential proposed how the ions follow a strain.", "known_error": "It reads high. For about 35 chalcogenides, the value at 300 K was a median 1.3 times the measured one, and 1.1 to 2.1 for eight in ten. Such cells' Young's moduli average about 14% under the measured ones, so the speeds are probably a little low.", "longitudinal_and_transverse_speeds_km_per_s": [2.17, 1.13], "at_300_k_w_per_m_k": 0.25, "at_high_temperature_w_per_m_k": 0.25}, "thermodynamics": {"method": "Our harmonic sums over the same r²SCAN+rVV10 modes of our DFT code, at constant volume.", "known_error": "They weren't checked against measurements. They leave out anharmonicity, expansion, the glass transition and the configurational entropy.", "heat_capacity_j_per_g_k": {"100 K": 0.205, "150 K": 0.239, "200 K": 0.254, "250 K": 0.262, "300 K": 0.267, "400 K": 0.272, "500 K": 0.274, "600 K": 0.275}, "vibrational_entropy_at_300_k_j_per_k_and_mole_of_atoms": 44.3, "zero_point_energy_mev_per_atom": 23.6}, "vibrations": {"method": "Our sums over the same harmonic r²SCAN+rVV10 modes and Allen–Feldman diffusivities of our DFT code, with the cells pooled. A participation ratio is 1 where all atoms share a mode's energy equally.", "known_error": "They weren't checked against measurements. In four cells of various glasses, VASP's wavenumbers agreed within about 5 cm⁻¹ (root mean square). So small a cell describes the lowest band poorly, and overstates a localised mode's participation ratio.", "columns": ["per cent of the modes", "their mean diffusivity in mm²/s", "per cent of the conductivity at 300 K", "their mean participation ratio at Γ", "per cent of the infrared intensity at Γ, by the Born charges of cells 1, 3, 4 and 6"], "by_wavenumber_per_cm": {"0 to 20": [3.4, 0.421, 13.9, 0.37, 0.4], "20 to 40": [10.7, 0.267, 27.6, 0.45, 1.7], "40 to 60": [12.6, 0.188, 22.9, 0.45, 3.2], "60 to 80": [12.0, 0.129, 14.8, 0.44, 4.2], "80 to 100": [10.1, 0.091, 8.7, 0.37, 5.2], "100 to 120": [7.3, 0.059, 4.1, 0.29, 4.6], "120 to 140": [4.3, 0.026, 1.0, 0.15, 2.4], "140 to 160": [2.5, 0.011, 0.3, 0.06, 5.4], "160 to 180": [3.2, 0.011, 0.3, 0.05, 8.0], "180 to 200": [5.9, 0.019, 1.0, 0.1, 15.3], "200 to 220": [8.4, 0.026, 1.9, 0.15, 21.1], "220 to 240": [8.0, 0.024, 1.7, 0.15, 12.9], "240 to 260": [7.8, 0.02, 1.3, 0.14, 11.1], "260 to 280": [3.7, 0.012, 0.4, 0.09, 4.2], "280 to 300": [0.2, 0.001, 0.0, 0.03, 0.3]}}, "dielectric_response": {"method": "Perturbation theory in r²SCAN+rVV10 by our DFT code, on one shifted k-point, with the ions' part from the harmonic modes at Γ. One soft mode can dominate that part in a cell, so these are medians over cells 1, 3, 4 and 6.", "known_error": "These weren't checked against measurements, and defect levels in a quenched cell's gap can inflate them. In 99 chalcogenide cells the electronic constant was a median 6% above that of a method in VASP, and the static one 9%. In cells 1, 3 and 6, the program warned that the k-points may be too few for this response.", "electronic_dielectric_constant": 10.6, "static_dielectric_constant": 15.5, "mean_born_charges_e": {"As": 1.47, "Se": -1.35, "Te": -0.24}}, "run_times": ["r²SCAN+rVV10 relaxation, perturbation theory with a field and Allen–Feldman sums in our DFT code, 4 runs (100 atoms): 1,191 to 1,288 s each on 16 vCPUs (AMD EPYC).", "r²SCAN+rVV10 relaxation, perturbation theory and Allen–Feldman sums in our DFT code, 2 runs (100 atoms): 1,065 to 1,096 s each on 16 vCPUs (AMD EPYC)."]}